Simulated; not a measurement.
{"formula": "Rb3ErAc2Se6", "space_group": "C2/m", "property": "effective masses", "method": {"name": "r²SCAN+rVV10 without spin–orbit coupling or phonons, as the bare bands' conductivity masses, averaged over each edge's carriers at 300 K", "program": "Our DFT code and BoltzTraP2 26.3.1", "known_error": "We have no test with 4f electrons in the core, and in our tests against HSE06 with spin–orbit coupling, r²SCAN's mean masses were 8% off for the electrons of 12 semiconductors and 13% off for the holes of nine, which were mostly too light."}, "notes": ["A carrier's mass is the harmonic mean over directions.", "The distance to the next band is the least at one k-point, among the states within 0.1 eV of the edge.", "Spin–orbit coupling on its heavy atoms can change the masses markedly.", "Real 4f levels, which are left out, can lie within the gap, and then take the place of a band edge.", "Coordinates of k are in the reciprocal axes of the conventional cell.", "The remaining notes are on the crystal's structure and ground state.", "Er is calculated as trivalent, with its 4f electrons held in the core, so their moment and levels are left out. Its PAW file is pslibrary's, regenerated with an added f projector that was set by agreement with VASP.", "The gap in r²SCAN+rVV10 is usually too narrow, but the 4f levels that are left out, above all Pr's and Tb's, can really lie inside a wide gap, and make the real one narrower still."], "values": {"electron_mass_mₑ": 0.56, "electron_masses_by_direction_mₑ": {"along b": 0.5, "at 5° from the normal to the bc plane": 0.54, "at 5° from c": 0.67}, "electron_density_of_states_mass_mₑ": 1.1, "effective_density_of_conduction_states_at_300_K_per_cm3": 3e+19, "conduction_bottom_at": "zone-boundary point k = (0, 1, 0)", "distance_to_the_next_conduction_band_eV": 0.29, "hole_mass_mₑ": 1.2, "hole_masses_by_direction_mₑ": {"along a": 0.88, "along b": 0.9, "normal to the ab plane": 3.5}, "hole_density_of_states_mass_mₑ": 2.0, "effective_density_of_valence_states_at_300_K_per_cm3": 7.2e+19, "valence_top_at": "Γ", "distance_to_the_next_valence_band_eV": 0.0}, "structure": {"cell": {"a": 7.69, "b": 13.32, "c": 8.314, "beta": 108.03}, "sites": [["Rb", "2a", 0, 0, 0], ["Rb", "4g", 0, 0.3302, 0], ["Er", "2d", 0, 0.5, 0.5], ["Ac", "4h", 0, 0.1663, 0.5], ["Se", "4i", 0.2574, 0, 0.7056], ["Se", "8j", 0.2242, 0.3441, 0.7048]], "relaxed_in": "r²SCAN+rVV10", "starting_structure": "a calculated one from the Alexandria database"}, "ground_state": {"method": "r²SCAN+rVV10", "program": "our DFT code", "energy_above_hull_meV_per_atom": 18, "magnetic_order_without_4f_moments": "none"}, "run_times": {"this_property": ["Our DFT code, r²SCAN+rVV10 single point with band energies, 6 runs (12 atoms, 3×3×3 k-mesh): from 32 s (bands at 52 k-points) to 94 s (bands at 297 k-points) on 16 vCPUs (Intel Xeon), summing to 6.4 min.", "BoltzTraP2, band interpolation and Boltzmann transport (12 atoms, 9 bands, 719 irreducible k-points): 28 s on 4 vCPUs (AMD EPYC).", "Together these used 1.7 vCPU-hours."]}}